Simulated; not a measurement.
{"material": "amorphous Zr₈₂Sc₁₈ oxide", "nominal_atomic_percent": {"O": 65.64, "Sc": 6.19, "Zr": 28.18}, "how_its_cells_were_made": "The learned potential PET-MAD-S 1.6 cooled 6 melts of about 99 atoms (starting temperature 3600 to 4300 K) at 81 to 770 K/ps, with its pressure corrected to DFT's, to 45% of their starting temperature, and then to 300 K in a few ps. VASP, in r²SCAN+rVV10 without spin, then relaxed each glass's atoms and volume at 0 K. Springs kept the hot anions from pairing. So fast a quench leaves more disorder than a real glass has, and the composition may really crystallise or unmix.", "cell": "Number 6 of 6. One cell's values scatter about the glass's.", "atoms_in_the_cell": {"O": 65, "Sc": 6, "Zr": 28}, "structure": {"method": "A learned potential's quench, last relaxed in r²SCAN+rVV10 by our DFT code.", "cubic_cell_side_angstrom": 10.613, "positions_angstrom": {"O": [[5.65, 7.34, 4.96], [1.39, 4.24, 2.67], [0.65, 8.9, 0.32], [3.06, 5.75, 4.09], [3.69, 0.34, 9.14], [4.5, 5.68, 9.39], [2.54, 1.26, 4.4], [3.77, 7.8, 2.88], [6.86, 0.76, 1.11], [6.98, 8.06, 0.88], [9.9, 6.73, 7.23], [3.57, 3.59, 7.57], [1.55, 9.53, 3.3], [4.0, 4.13, 1.67], [0.35, 1.95, 5.53], [6.7, 5.24, 7.04], [9.9, 10.28, 2.18], [6.95, 5.88, 10.03], [3.62, 1.06, 6.74], [6.45, 7.99, 8.47], [8.94, 10.38, 10.26], [9.53, 2.23, 0.53], [8.48, 1.54, 6.2], [1.49, 7.54, 5.23], [4.35, 2.52, 10.42], [1.22, 8.22, 8.1], [6.18, 0.63, 9.18], [3.63, 8.18, 9.13], [2.38, 6.38, 0.2], [8.99, 2.08, 8.57], [0.7, 2.88, 7.8], [4.0, 8.9, 6.61], [7.25, 6.54, 3.02], [0.67, 0.28, 9.06], [9.27, 7.23, 9.73], [1.37, 2.76, 0.2], [3.91, 3.21, 4.97], [4.71, 9.21, 0.94], [1.16, 10.25, 6.41], [9.91, 4.94, 0.66], [4.44, 9.81, 4.09], [8.96, 4.57, 8.49], [7.34, 9.46, 3.29], [0.86, 1.73, 2.41], [8.92, 4.45, 5.89], [2.45, 0.41, 0.91], [7.84, 7.6, 6.29], [4.25, 1.16, 2.34], [1.32, 4.49, 5.72], [6.38, 1.68, 3.97], [9.81, 6.99, 4.47], [6.41, 4.49, 4.57], [6.36, 10.46, 5.83], [6.54, 3.19, 9.19], [9.78, 9.78, 4.71], [9.37, 7.57, 1.63], [1.0, 5.33, 8.89], [8.89, 2.0, 3.38], [5.12, 6.32, 1.24], [1.13, 6.88, 2.41], [3.66, 6.18, 6.73], [8.95, 4.63, 3.16], [7.02, 4.0, 1.32], [9.41, 9.67, 7.47], [5.87, 2.64, 6.68]], "Sc": [[3.54, 7.58, 5.02], [8.04, 9.7, 1.38], [10.53, 3.49, 9.68], [4.9, 0.51, 0.28], [5.89, 8.01, 2.83], [0.42, 6.7, 0.4]], "Zr": [[3.34, 9.81, 2.41], [5.41, 4.36, 0.04], [3.22, 6.0, 2.01], [10.52, 8.4, 6.2], [10.44, 8.42, 3.01], [10.56, 4.85, 7.15], [4.63, 1.06, 4.82], [7.7, 1.59, 10.1], [0.45, 0.52, 0.56], [0.65, 0.62, 4.09], [2.28, 2.63, 6.1], [7.27, 3.32, 3.2], [2.7, 9.79, 7.89], [10.14, 9.0, 9.25], [4.72, 1.96, 8.34], [2.78, 6.4, 8.62], [7.74, 3.25, 7.23], [6.05, 8.64, 6.53], [4.85, 4.57, 6.16], [10.21, 3.39, 2.12], [7.97, 6.49, 8.25], [8.03, 6.11, 1.17], [10.24, 1.02, 7.26], [7.9, 0.41, 4.54], [7.82, 6.04, 4.92], [1.05, 5.73, 4.16], [5.33, 7.59, 10.18], [2.79, 2.49, 1.63]]}}, "density": {"method": "The volume that VASP's r²SCAN+rVV10 gave after the learned potential's quench.", "known_error": "It was 4% from the measured density (root mean square) in 45 oxide glasses and dense films.", "g_per_cm3": 5.37}, "thermal_conductivity": {"method": "Calculated by the harmonic theory of Allen and Feldman, in r²SCAN+rVV10 without spin, by our plane-wave PAW DFT code. That relaxed the cell's atoms again at its volume, to 0.003 eV/Å, and found its force constants by perturbation theory, at 500 eV and Γ. They were interpolated to 4×4×4 wavevectors, with the long-ranged forces of the Born charges. A mode's diffusivity sums its couplings to the others by the heat flux, and we gave that sum's delta function a Gaussian's standard deviation of 1.2 meV, which is four spacings of the lower half of the modes. The modes have Bose–Einstein statistics, and the structure is frozen at every temperature. Anharmonicity, the long free paths of sound waves, any electrons' heat and a film's interfaces are left out.", "known_error": "It usually reads low, and it failed its check on films. For about 55 bulk oxide glasses at room temperature, it gave a median 0.8 of the measured value, and 0.65 to 1.1 for eight in ten. About a quarter of those were measured as diffusivities, which we multiplied by our own heat capacities. For 19 oxide and nitride films the median was 0.8 too, but that range was 0.5 to 1.6, and it predicted the changes between one laboratory's films no better than assuming none. In–Zn and In–Ga–Zn oxides read 0.45 to 0.75, and no oxide of Hf or Zr could be checked. Other temperatures are nearly unchecked, and the cold values can be much lower still, as Si₃N₄'s was at 100 K.", "at_300_k_w_per_m_k": 1.11, "along_x_y_and_z_at_300_k_w_per_m_k": [1.09, 1.11, 1.12], "by_temperature_w_per_m_k": {"100 K": 0.522, "150 K": 0.754, "200 K": 0.918, "250 K": 1.03, "300 K": 1.11, "400 K": 1.2, "500 K": 1.25, "600 K": 1.28}}, "dielectric_response": {"method": "Perturbation theory in r²SCAN+rVV10 by our DFT code, on a shifted 2×2×2 mesh, with the ions' part from the harmonic modes at Γ. One soft mode can dominate that part in a cell.", "known_error": "These weren't themselves checked against measurements. In 356 oxide cells both constants were a median 2% above those of a method in VASP, whose static constant erred by about 25% against measured oxides. That one was 1.6 to 1.8 times too high for five of nine films with much La or Zr, and only 0.4 to 0.6 of the four highest measured constants, those of Nb₂O₅, SrTa₂O₆, LaLuO₃ and a bismuth borate.", "electronic_dielectric_constant": 4.82, "static_dielectric_constant": 28.3, "mean_born_charges_e": {"O": -2.59, "Sc": 3.88, "Zr": 5.19}}, "notes_on_the_results": {"remarks": ["2 of the 6 melts showed Bragg peaks at first, and ended amorphous only when cooled again, faster."]}, "run_times": ["r²SCAN+rVV10 relaxation, perturbation theory with a field and Allen–Feldman sums in our DFT code (99 atoms): 497 s on 16 vCPUs (AMD EPYC)."]}